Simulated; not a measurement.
{"formula": "NdRu3B2", "space_group": "P6/mmm", "property": "relaxed structure and formation energy", "method": {"name": "r²SCAN", "program": "our DFT code", "known_error": "On compounds of trivalent lanthanides with 4f in the core in our tests, it missed measured volumes by 1.5% and five formation enthalpies by 0.1 eV per atom on average. Its competing phases and elements may have used one too. Put on one zero, their energies agreed within 0.13 meV per atom in nine of ten, but about one magnetic run in fifty ended in another state."}, "notes": ["A learned potential took the relaxation's first steps, and DFT finished it. No distortion of lower symmetry was looked for, except any that an order of spins or orbitals brings, so the crystal may be unstable against one.", "The hull is built from a list of measured and predicted phases of these elements, in the same method. Most of those were relaxed by a learned potential and then loosely by DFT, which in a few left the potential's cell as it was.", "The states at the Fermi level are averaged over about 0.1 eV.", "The formation energy is relative to double hcp Nd, hcp Ru and α-rhombohedral B.", "Our list of phases has no other structure of this formula, so none was compared.", "Nd is calculated as trivalent, with its 4f electrons held in the core, so their moment and levels are left out. Its PAW file is pslibrary's, regenerated with an added f projector that was set by agreement with VASP.", "Holding 4f in the core leaves false steps in formation energy from one lanthanide to the next. The energy above the hull mostly cancels these steps. A frozen 4f shell overstates the lanthanides' contraction. In our r²SCAN tests against measured cells, insulators' volumes were typically 2% too large with Pr or Nd and 1 to 2% too small with Dy to Tm, against 0.5% too large with Y, La or Lu."], "values": {"formation_energy_eV_per_atom": -0.447, "energy_above_hull_meV_per_atom": 40, "band_gap_eV": 0.0, "states_at_fermi_level_per_eV_per_atom": 0.6, "unenhanced_sommerfeld_coefficient_mJ_per_K2_per_mol_of_atoms": 1.42, "density_g_per_cm3": 9.68, "volume_Å3_per_atom": 13.41, "magnetic_order_without_4f_moments": "none", "dimensions_of_bonding": 3, "is_polar": false, "nearest_neighbours_Å": {"Ru–B": 2.2, "Nd–Nd": 3.03}, "neighbours": {"Nd": "2 Nd at 3.03 Å, 12 Ru at 3.16 Å and 6 B at 3.20 Å", "Ru": "4 B at 2.20 Å, 6 Ru (4 at 2.77 and 2 at 3.03 Å) and 4 Nd at 3.16 Å", "B": "6 Ru at 2.20 Å and 3 Nd at 3.20 Å"}, "lowest_mixture_of_other_formulas": [{"formula": "NdRu2B2", "space_group": "Fddd", "share_of_atoms": 0.833, "formation_energy_eV_per_atom": -0.584, "structure_is_from": "the Materials Project"}, {"formula": "Ru", "share_of_atoms": 0.167}], "energy_above_that_mixture_meV_per_atom": 40}, "measured": ["Measured at an unlisted temperature: a = 5.538 Å and c = 3.010 Å (Hiebl et al., Inorganic Chemistry, 1980; COD 4331428). The relaxed volume is 0.6% larger.", "Measured: volume 13.32 Å³/atom (diffraction)."], "structure": {"cell": {"a": 5.538, "c": 3.029}, "sites": [["Nd", "1a", 0, 0, 0], ["Ru", "3g", 0.5, 0, 0.5], ["B", "2c", "1/3", "2/3", 0]], "relaxed_in": "r²SCAN", "before_relaxation": {"source": "a measured one from the Crystallography Open Database", "space_group": "P6/mmm", "cell": {"a": 5.538, "c": 3.01}, "sites": [["Nd", "1a", 0, 0, 0], ["Ru", "3g", 0.5, 0, 0.5], ["B", "2c", "1/3", "2/3", 0]]}}, "notes_on_the_results": {"notes": ["The relaxed crystal is itself among the listed phases, one from the Materials Project, and the Materials Project or the COD lists a sample in its space group.", "No lower state came from starting with parallel or opposed spins."]}, "run_times": {"relaxation_and_ground_state": ["Our DFT code, r²SCAN single point, 12 runs: from 5 s (6 atoms, 588 k-points, spin-polarised, light settings) to 45 s (12 atoms, 288 k-points, spin-polarised, light settings) on 4 vCPUs, summing to 3.0 min.", "Our DFT code, r²SCAN relaxation, 2 runs (6 atoms, 5 steps): 9 s (588 k-points) and 12 s (1,296 k-points) on 4 vCPUs (Intel Xeon).", "Our DFT code, r²SCAN single point with band energies (6 atoms, 637 k-points, bands at 228 k-points): 3 s on one H100 GPU.", "Together these used 13 vCPU-minutes and 3 s of an H100."]}}